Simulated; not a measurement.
{"series": "on several surfaces: W(NtBu)₂(NMe₂)₂ binds at X–H, whose hydrogen goes to the ligand NtBu", "what_changes": "the surface", "about": "These values are gathered from the members' own records, and the series may have further members that aren't given here. A pair of members is compared in the methods that have both. The methods disagree on it if two put it in opposite orders, each by more than any stated margin, and it's otherwise too close to tell if one is within that margin. Signs are counted likewise. A percentage is null where the mean size is within the margin. Agreement between methods doesn't show that they're right.", "quantities": [{"quantity": "the barrier from the lowest earlier minimum on the surface to the saddle, in eV", "methods_and_checks": ["Plane-wave PAW DFT on slabs in VASP 6.6.1, with no zero-point terms. A learned potential proposed the structures, r²SCAN+rVV10 converged them, and any other method is a single point on those. This sort of step hasn't been checked against measurements. Where 17 of our saddles' energies from the gas were set against experiments, mostly for small molecules on silicon and metals, r²SCAN+rVV10 was off by 0.38 eV on average (70% of their mean size), and too low in 16. On the same structures the error was 0.30 eV (55%) in rev-vdW-DF2, 0.28 eV (51%) in RPBE. These checks, and any counts of repeated searches, are from calculations in our DFT code, another code. On our DFT code's structures for 81 cases, VASP's barriers and energies differed from that code's by a mean 0.016 eV in r²SCAN+rVV10 (1.4% of their mean size), by 0.009 eV or less in HSE06-D3(BJ) and RPBE (under 1%), and by 0.031 eV in rev-vdW-DF2 (3%). In the 38 quickest of 64 cases that were repeated whole, r²SCAN+rVV10's values differed by a median 0.013 eV (1%). But three of those searches ended with another path or site, and had values up to fourfold, or 1.5 eV, apart. RPBE has no dispersion term, so can put a state that dispersion binds, as it does a large adsorbed molecule, far too high. The methods' agreement is therefore also counted without it. A value “on a cluster” is a hybrid's on the slab, corrected to the named method on a cluster that is cut from it, and so isn't independent of that hybrid's."], "members": [{"member": "α-cristobalite SiO₂(101) with 4.9 single silanols per nm²", "r²SCAN+rVV10": 0.31, "HSE06-D3(BJ)": 0.37, "rev-vdW-DF2": 0.3, "RPBE": 0.34, "ωB97M-V on a cluster": 0.47}, {"member": "β-Si₃N₄(0001) with 6.0 NH₂ and 6.0 NH per nm²", "r²SCAN+rVV10": 1.83, "HSE06-D3(BJ)": 1.98, "rev-vdW-DF2": 1.9, "RPBE": 3.18, "ωB97M-V on a cluster": 1.99}], "agreement": {"margin": 0.03, "all methods but RPBE and ωB97M-V on a cluster": {"on_each_member's_sign": {"agree": 2, "disagree": 0}, "on_each_pair's_order": {"agree": 1, "disagree": 0}}, "all methods": {"on_each_member's_sign": {"agree": 2, "disagree": 0}, "on_each_pair's_order": {"agree": 1, "disagree": 0}}, "HSE06-D3(BJ) against r²SCAN+rVV10": {"on_each_member's_sign": {"agree": 2, "disagree": 0}, "on_each_pair's_order": {"agree": 1, "disagree": 0}, "mean_difference": 0.105, "mean_absolute_difference_as_percent_of_the_mean_size": 9.8, "mean_absolute_difference_in_changes_between_members_as_percent_of_their_mean_size": 5.9}, "rev-vdW-DF2 against r²SCAN+rVV10": {"on_each_member's_sign": {"agree": 2, "disagree": 0}, "on_each_pair's_order": {"agree": 1, "disagree": 0}, "mean_difference": 0.03, "mean_absolute_difference_as_percent_of_the_mean_size": 3.7, "mean_absolute_difference_in_changes_between_members_as_percent_of_their_mean_size": 5.3}, "RPBE against r²SCAN+rVV10": {"on_each_member's_sign": {"agree": 2, "disagree": 0}, "on_each_pair's_order": {"agree": 1, "disagree": 0}, "mean_difference": 0.69, "mean_absolute_difference_as_percent_of_the_mean_size": 64.5, "mean_absolute_difference_in_changes_between_members_as_percent_of_their_mean_size": 86.8}, "ωB97M-V on a cluster against r²SCAN+rVV10": {"on_each_member's_sign": {"agree": 2, "disagree": 0}, "on_each_pair's_order": {"agree": 1, "disagree": 0}, "mean_difference": 0.16, "mean_absolute_difference_as_percent_of_the_mean_size": 15.0, "mean_absolute_difference_in_changes_between_members_as_percent_of_their_mean_size": 0.0}}}, {"quantity": "the largest rise on the whole way from the reactants to the products, any desorption included, in eV", "methods_and_checks": ["Plane-wave PAW DFT on slabs in VASP 6.6.1, with no zero-point terms. A learned potential proposed the structures, r²SCAN+rVV10 converged them, and any other method is a single point on those. This sort of step hasn't been checked against measurements. Where 17 of our saddles' energies from the gas were set against experiments, mostly for small molecules on silicon and metals, r²SCAN+rVV10 was off by 0.38 eV on average (70% of their mean size), and too low in 16. On the same structures the error was 0.30 eV (55%) in rev-vdW-DF2, 0.28 eV (51%) in RPBE. These checks, and any counts of repeated searches, are from calculations in our DFT code, another code. On our DFT code's structures for 81 cases, VASP's barriers and energies differed from that code's by a mean 0.016 eV in r²SCAN+rVV10 (1.4% of their mean size), by 0.009 eV or less in HSE06-D3(BJ) and RPBE (under 1%), and by 0.031 eV in rev-vdW-DF2 (3%). In the 38 quickest of 64 cases that were repeated whole, r²SCAN+rVV10's values differed by a median 0.013 eV (1%). But three of those searches ended with another path or site, and had values up to fourfold, or 1.5 eV, apart. RPBE has no dispersion term, so can put a state that dispersion binds, as it does a large adsorbed molecule, far too high. The methods' agreement is therefore also counted without it. A value “on a cluster” is a hybrid's on the slab, corrected to the named method on a cluster that is cut from it, and so isn't independent of that hybrid's."], "members": [{"member": "α-cristobalite SiO₂(101) with 4.9 single silanols per nm²", "r²SCAN+rVV10": 0.31, "HSE06-D3(BJ)": 0.37, "rev-vdW-DF2": 0.3, "RPBE": 0.78, "ωB97M-V on a cluster": 0.47}, {"member": "β-Si₃N₄(0001) with 6.0 NH₂ and 6.0 NH per nm²", "r²SCAN+rVV10": 1.83, "HSE06-D3(BJ)": 1.98, "rev-vdW-DF2": 1.9, "RPBE": 3.74, "ωB97M-V on a cluster": 1.99}], "agreement": {"margin": 0.03, "all methods but RPBE and ωB97M-V on a cluster": {"on_each_member's_sign": {"agree": 2, "disagree": 0}, "on_each_pair's_order": {"agree": 1, "disagree": 0}}, "all methods": {"on_each_member's_sign": {"agree": 2, "disagree": 0}, "on_each_pair's_order": {"agree": 1, "disagree": 0}}, "HSE06-D3(BJ) against r²SCAN+rVV10": {"on_each_member's_sign": {"agree": 2, "disagree": 0}, "on_each_pair's_order": {"agree": 1, "disagree": 0}, "mean_difference": 0.105, "mean_absolute_difference_as_percent_of_the_mean_size": 9.8, "mean_absolute_difference_in_changes_between_members_as_percent_of_their_mean_size": 5.9}, "rev-vdW-DF2 against r²SCAN+rVV10": {"on_each_member's_sign": {"agree": 2, "disagree": 0}, "on_each_pair's_order": {"agree": 1, "disagree": 0}, "mean_difference": 0.03, "mean_absolute_difference_as_percent_of_the_mean_size": 3.7, "mean_absolute_difference_in_changes_between_members_as_percent_of_their_mean_size": 5.3}, "RPBE against r²SCAN+rVV10": {"on_each_member's_sign": {"agree": 2, "disagree": 0}, "on_each_pair's_order": {"agree": 1, "disagree": 0}, "mean_difference": 1.19, "mean_absolute_difference_as_percent_of_the_mean_size": 111.2, "mean_absolute_difference_in_changes_between_members_as_percent_of_their_mean_size": 94.7}, "ωB97M-V on a cluster against r²SCAN+rVV10": {"on_each_member's_sign": {"agree": 2, "disagree": 0}, "on_each_pair's_order": {"agree": 1, "disagree": 0}, "mean_difference": 0.16, "mean_absolute_difference_as_percent_of_the_mean_size": 15.0, "mean_absolute_difference_in_changes_between_members_as_percent_of_their_mean_size": 0.0}}}, {"quantity": "the saddle's energy from the gas, in eV", "methods_and_checks": ["Plane-wave PAW DFT on slabs in VASP 6.6.1, with no zero-point terms. A learned potential proposed the structures, r²SCAN+rVV10 converged them, and any other method is a single point on those. This sort of step hasn't been checked against measurements. Where 17 of our saddles' energies from the gas were set against experiments, mostly for small molecules on silicon and metals, r²SCAN+rVV10 was off by 0.38 eV on average (70% of their mean size), and too low in 16. On the same structures the error was 0.30 eV (55%) in rev-vdW-DF2, 0.28 eV (51%) in RPBE. These checks, and any counts of repeated searches, are from calculations in our DFT code, another code. On our DFT code's structures for 81 cases, VASP's barriers and energies differed from that code's by a mean 0.016 eV in r²SCAN+rVV10 (1.4% of their mean size), by 0.009 eV or less in HSE06-D3(BJ) and RPBE (under 1%), and by 0.031 eV in rev-vdW-DF2 (3%). In the 38 quickest of 64 cases that were repeated whole, r²SCAN+rVV10's values differed by a median 0.013 eV (1%). But three of those searches ended with another path or site, and had values up to fourfold, or 1.5 eV, apart. RPBE has no dispersion term, so can put a state that dispersion binds, as it does a large adsorbed molecule, far too high. The methods' agreement is therefore also counted without it. A value “on a cluster” is a hybrid's on the slab, corrected to the named method on a cluster that is cut from it, and so isn't independent of that hybrid's."], "members": [{"member": "α-cristobalite SiO₂(101) with 4.9 single silanols per nm²", "r²SCAN+rVV10": -0.86, "HSE06-D3(BJ)": -0.83, "rev-vdW-DF2": -0.75, "RPBE": 0.78, "ωB97M-V on a cluster": -0.73}, {"member": "β-Si₃N₄(0001) with 6.0 NH₂ and 6.0 NH per nm²", "r²SCAN+rVV10": 0.99, "HSE06-D3(BJ)": 1.05, "rev-vdW-DF2": 1.19, "RPBE": 3.74, "ωB97M-V on a cluster": 1.09}], "agreement": {"margin": 0.03, "all methods but RPBE and ωB97M-V on a cluster": {"on_each_member's_sign": {"agree": 2, "disagree": 0}, "on_each_pair's_order": {"agree": 1, "disagree": 0}}, "all methods": {"on_each_member's_sign": {"agree": 1, "disagree": 1}, "on_each_pair's_order": {"agree": 1, "disagree": 0}}, "HSE06-D3(BJ) against r²SCAN+rVV10": {"on_each_member's_sign": {"agree": 2, "disagree": 0}, "on_each_pair's_order": {"agree": 1, "disagree": 0}, "mean_difference": 0.045, "mean_absolute_difference_as_percent_of_the_mean_size": 4.9, "mean_absolute_difference_in_changes_between_members_as_percent_of_their_mean_size": 1.6}, "rev-vdW-DF2 against r²SCAN+rVV10": {"on_each_member's_sign": {"agree": 2, "disagree": 0}, "on_each_pair's_order": {"agree": 1, "disagree": 0}, "mean_difference": 0.155, "mean_absolute_difference_as_percent_of_the_mean_size": 16.8, "mean_absolute_difference_in_changes_between_members_as_percent_of_their_mean_size": 4.9}, "RPBE against r²SCAN+rVV10": {"on_each_member's_sign": {"agree": 1, "disagree": 1}, "on_each_pair's_order": {"agree": 1, "disagree": 0}, "mean_difference": 2.2, "mean_absolute_difference_as_percent_of_the_mean_size": 237.3, "mean_absolute_difference_in_changes_between_members_as_percent_of_their_mean_size": 60.0}, "ωB97M-V on a cluster against r²SCAN+rVV10": {"on_each_member's_sign": {"agree": 2, "disagree": 0}, "on_each_pair's_order": {"agree": 1, "disagree": 0}, "mean_difference": 0.115, "mean_absolute_difference_as_percent_of_the_mean_size": 12.4, "mean_absolute_difference_in_changes_between_members_as_percent_of_their_mean_size": 1.6}}}, {"quantity": "the adsorption energy, in eV", "methods_and_checks": ["Plane-wave PAW DFT on slabs in VASP 6.6.1, with no zero-point terms. A learned potential proposed the structures, r²SCAN+rVV10 converged them, and any other method is a single point on those. This sort of step hasn't been checked against measurements. Where 17 of our saddles' energies from the gas were set against experiments, mostly for small molecules on silicon and metals, r²SCAN+rVV10 was off by 0.38 eV on average (70% of their mean size), and too low in 16. On the same structures the error was 0.30 eV (55%) in rev-vdW-DF2, 0.28 eV (51%) in RPBE. These checks, and any counts of repeated searches, are from calculations in our DFT code, another code. On our DFT code's structures for 81 cases, VASP's barriers and energies differed from that code's by a mean 0.016 eV in r²SCAN+rVV10 (1.4% of their mean size), by 0.009 eV or less in HSE06-D3(BJ) and RPBE (under 1%), and by 0.031 eV in rev-vdW-DF2 (3%). In the 38 quickest of 64 cases that were repeated whole, r²SCAN+rVV10's values differed by a median 0.013 eV (1%). But three of those searches ended with another path or site, and had values up to fourfold, or 1.5 eV, apart. RPBE has no dispersion term, so can put a state that dispersion binds, as it does a large adsorbed molecule, far too high. The methods' agreement is therefore also counted without it. A value “on a cluster” is a hybrid's on the slab, corrected to the named method on a cluster that is cut from it, and so isn't independent of that hybrid's."], "members": [{"member": "α-cristobalite SiO₂(101) with 4.9 single silanols per nm²", "r²SCAN+rVV10": -1.17, "HSE06-D3(BJ)": -1.2, "rev-vdW-DF2": -1.05, "RPBE": 0.44, "ωB97M-V on a cluster": -1.2}, {"member": "β-Si₃N₄(0001) with 6.0 NH₂ and 6.0 NH per nm²", "r²SCAN+rVV10": -0.84, "HSE06-D3(BJ)": -0.92, "rev-vdW-DF2": -0.71, "RPBE": 0.56, "ωB97M-V on a cluster": -0.9}], "agreement": {"margin": 0.03, "all methods but RPBE and ωB97M-V on a cluster": {"on_each_member's_sign": {"agree": 2, "disagree": 0}, "on_each_pair's_order": {"agree": 1, "disagree": 0}}, "all methods": {"on_each_member's_sign": {"agree": 0, "disagree": 2}, "on_each_pair's_order": {"agree": 1, "disagree": 0}}, "HSE06-D3(BJ) against r²SCAN+rVV10": {"on_each_member's_sign": {"agree": 2, "disagree": 0}, "on_each_pair's_order": {"agree": 1, "disagree": 0}, "mean_difference": -0.055, "mean_absolute_difference_as_percent_of_the_mean_size": 5.5, "mean_absolute_difference_in_changes_between_members_as_percent_of_their_mean_size": 15.2}, "rev-vdW-DF2 against r²SCAN+rVV10": {"on_each_member's_sign": {"agree": 2, "disagree": 0}, "on_each_pair's_order": {"agree": 1, "disagree": 0}, "mean_difference": 0.125, "mean_absolute_difference_as_percent_of_the_mean_size": 12.4, "mean_absolute_difference_in_changes_between_members_as_percent_of_their_mean_size": 3.0}, "RPBE against r²SCAN+rVV10": {"on_each_member's_sign": {"agree": 0, "disagree": 2}, "on_each_pair's_order": {"agree": 1, "disagree": 0}, "mean_difference": 1.5, "mean_absolute_difference_as_percent_of_the_mean_size": 149.8, "mean_absolute_difference_in_changes_between_members_as_percent_of_their_mean_size": 63.6}, "ωB97M-V on a cluster against r²SCAN+rVV10": {"on_each_member's_sign": {"agree": 2, "disagree": 0}, "on_each_pair's_order": {"agree": 1, "disagree": 0}, "mean_difference": -0.045, "mean_absolute_difference_as_percent_of_the_mean_size": 4.5, "mean_absolute_difference_in_changes_between_members_as_percent_of_their_mean_size": 9.1}}}, {"quantity": "the reaction energy, in eV", "methods_and_checks": ["Plane-wave PAW DFT on slabs in VASP 6.6.1, with no zero-point terms. A learned potential proposed the structures, r²SCAN+rVV10 converged them, and any other method is a single point on those. This sort of step hasn't been checked against measurements. Where 17 of our saddles' energies from the gas were set against experiments, mostly for small molecules on silicon and metals, r²SCAN+rVV10 was off by 0.38 eV on average (70% of their mean size), and too low in 16. On the same structures the error was 0.30 eV (55%) in rev-vdW-DF2, 0.28 eV (51%) in RPBE. These checks, and any counts of repeated searches, are from calculations in our DFT code, another code. On our DFT code's structures for 81 cases, VASP's barriers and energies differed from that code's by a mean 0.016 eV in r²SCAN+rVV10 (1.4% of their mean size), by 0.009 eV or less in HSE06-D3(BJ) and RPBE (under 1%), and by 0.031 eV in rev-vdW-DF2 (3%). In the 38 quickest of 64 cases that were repeated whole, r²SCAN+rVV10's values differed by a median 0.013 eV (1%). But three of those searches ended with another path or site, and had values up to fourfold, or 1.5 eV, apart. RPBE has no dispersion term, so can put a state that dispersion binds, as it does a large adsorbed molecule, far too high. The methods' agreement is therefore also counted without it. A value “on a cluster” is a hybrid's on the slab, corrected to the named method on a cluster that is cut from it, and so isn't independent of that hybrid's."], "members": [{"member": "α-cristobalite SiO₂(101) with 4.9 single silanols per nm²", "r²SCAN+rVV10": -1.77, "HSE06-D3(BJ)": -1.66, "rev-vdW-DF2": -1.55, "RPBE": 0.64}, {"member": "β-Si₃N₄(0001) with 6.0 NH₂ and 6.0 NH per nm²", "r²SCAN+rVV10": -0.35, "HSE06-D3(BJ)": -0.31, "rev-vdW-DF2": -0.11, "RPBE": 2.4}], "agreement": {"margin": 0.03, "all methods but RPBE": {"on_each_member's_sign": {"agree": 2, "disagree": 0}, "on_each_pair's_order": {"agree": 1, "disagree": 0}}, "all methods": {"on_each_member's_sign": {"agree": 0, "disagree": 2}, "on_each_pair's_order": {"agree": 1, "disagree": 0}}, "HSE06-D3(BJ) against r²SCAN+rVV10": {"on_each_member's_sign": {"agree": 2, "disagree": 0}, "on_each_pair's_order": {"agree": 1, "disagree": 0}, "mean_difference": 0.075, "mean_absolute_difference_as_percent_of_the_mean_size": 7.1, "mean_absolute_difference_in_changes_between_members_as_percent_of_their_mean_size": 4.9}, "rev-vdW-DF2 against r²SCAN+rVV10": {"on_each_member's_sign": {"agree": 2, "disagree": 0}, "on_each_pair's_order": {"agree": 1, "disagree": 0}, "mean_difference": 0.23, "mean_absolute_difference_as_percent_of_the_mean_size": 21.7, "mean_absolute_difference_in_changes_between_members_as_percent_of_their_mean_size": 1.4}, "RPBE against r²SCAN+rVV10": {"on_each_member's_sign": {"agree": 0, "disagree": 2}, "on_each_pair's_order": {"agree": 1, "disagree": 0}, "mean_difference": 2.58, "mean_absolute_difference_as_percent_of_the_mean_size": 243.4, "mean_absolute_difference_in_changes_between_members_as_percent_of_their_mean_size": 23.9}}}]}